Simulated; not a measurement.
{"formula": "Si2Se", "space_group": "Cmcm", "property": "point defect", "of": {"defect": "Br on Se's site"}, "method": {"name": "r²SCAN+rVV10 supercell at one k-point, searched from several starting structures in PBEsol, corrected for its size, and set against HSE06's band edges", "program": "VASP 6.6.1, with our DFT code for the band edges and the permittivity, and pydefect 0.10.1 for the correction", "known_error": "Twenty donors' levels were 0.15 eV from measured ones on average, but the seven deeper than 0.1 eV were 0.4 off and the worst 1.4; formation energies were 0.5 eV off for Schottky and Frenkel pairs, nearly all in halides, and a like calculation of neutral oxygen vacancies was 0.8 eV off; those tests had no host whose gap r²SCAN closes."}, "notes": ["Charges from +1 to −1 were calculated, in a supercell of 54 atoms whose images lie 10.8 Å apart. There, at one mean-value k-point, away from Γ, VASP relaxed twelve defect structures with PBEsol, and then, with r²SCAN+rVV10, the best at each charge that the defect held. A relaxation stops, often at its first step in the second functional, once it is predicted to gain under 4 meV more in the first or 8 meV in the second, and that gain is counted. One that runs out of steps may have up to 50 meV left. The size correction (after Kumagai and Oba) uses a static permittivity of 7.0 to 10.6 by axis, from our DFT code's perturbation theory with r²SCAN. That functional gives this crystal a direct gap of only 0.07 eV, so the permittivity is a rough one, from a coarse k-mesh that avoids the points of high symmetry.", "Only the nearest neighbours are listed, so longer bonds may be left out."], "caution": "Some of these results are doubtful; see the notes after them.", "structure": {"cell": {"a": 3.909, "b": 19.45, "c": 3.606}, "sites": [["Si", "4c", 0, 0.0371, 0.25], ["Si", "4c", 0, 0.6048, 0.25], ["Se", "4c", 0, 0.3201, 0.25]], "relaxed_in": "r²SCAN+rVV10", "starting_structure": "a calculated one from the Alexandria database"}, "values": {"host_band_gap_eV": 0.5, "stable_charges": [1, 0], "transition_levels": [{"charges": "+1/0", "above_valence_band_eV": 0.32, "below_conduction_band_eV": 0.18}], "formation_energy_with_fermi_level_at_valence_band_top_eV": {"+1": 1.1, "0": 1.42, "-1": 2.0}, "formation_energy_with_fermi_level_in_mid_gap_eV": 1.35, "growth_for_these_energies": {"favours_the_defect": "most", "chemical_potentials_from_elements_at_0_K_eV": {"Br": -1.11, "Se": -0.76}, "in_equilibrium_with": ["the phases into which the crystal would decompose, in its place", "elemental Si", "solid SiSe₂ (structure by analogy)", "solid SiBr₄ from the Materials Project"]}, "unpaired_electrons": {"+1": 0, "0": 1}, "capture_of_a_carrier": {"charge_before": 0, "captures": "hole", "zero_phonon_line_eV": 0.32, "relaxation_energy_eV": 0.35, "mean_phonon_energy_meV": 25, "huang_rhys_factor": 14.3, "classical_barrier_to_nonradiative_capture_eV": 0.0, "emission_peak_if_radiative_eV": null, "emission_width_at_300_K_eV": null}}, "ground_state": {"method": "r²SCAN+rVV10", "program": "our DFT code", "energy_above_hull_meV_per_atom": 53, "magnetic_order": "none"}, "notes_on_the_results": {"notes": ["Aligned by the mean electrostatic potential, HSE06's valence-band top lies 0.28 eV below r²SCAN+rVV10's, and its conduction-band bottom 0.18 eV above r²SCAN+rVV10's, whose gap is 0.04 eV with the supercell's settings. Since its bands meet or nearly do, r²SCAN+rVV10's edges needn't be the same states as HSE06's, so whatever rests on them is rough. Unless it is said below, a deep level stays put while those edges move, so its depth changes by that edge's shift.", "No negative state was found to be stable in the gap (though the crossing (0/−1) lies only 0.08 eV inside the conduction band).", "At a charge of +1, it has 2 Si at 2.44 Å, where Se had 2 Si at 2.32 Å. At a charge of 0, with one unpaired electron and 47% of the atoms' spin on one Si, it has 1 Si at 2.30 Å, where Se had 2 Si at 2.32 Å (of which 1 Si is now 2.90 Å away), and lies 0.3 Å off the site.", "At a charge of −1 it or the atoms near it can rearrange, but the best such structure that was found misses being stable by 0.08 eV where it comes nearest: it has 1 Si at 2.25 Å, where Se had 2 Si at 2.32 Å (of which 1 Si is now 3.47 Å away), and one Si atom has moved 1.0 Å away from the defect's site.", "These energies put the crystal 53 meV per atom above its competing phases of other formulas, so it is taken as level with them, which narrows the chemical potentials' range or fixes them.", "At a charge of 0 the defect can capture a hole from the valence-band top, which frees 0.32 eV. The atoms then move, by 3.4 amu^½ Å in mass-weighted distance, and give 0.35 eV to phonons, which is more than that, so it gives off no light. By the forces that set off that motion, the phonons' mean energy is 25 meV, and so the Huang–Rhys factor is 14. The two states' parabolas cross 0.00 eV up, which is the classical barrier to capture without light. Any error in HSE06's gap passes into these energies. Stiff modes rule the phonons' mean energy, so the Huang–Rhys factor is a lower bound. In our tests in GaN, this method's emission peaks were 0.15 to 0.9 eV too low.", "Br₂ is taken as no richer than at 1000 K and 1 bar, and all else is at 0 K. No growth is in equilibrium with so unstable a crystal. Its own atoms' chemical potentials are on average 0.05 eV higher than those that are used, and one element's may be many times that, which would shift the formation energies, but not the levels.", "The remaining notes are on the crystal's structure and ground state.", "The ground state's bands, in r²SCAN+rVV10, touch or overlap only slightly, and that functional can close a real gap."]}, "run_times": {"this_property": ["Our DFT code, r²SCAN single point, 2 runs (6 atoms): 5 s (80 k-points) and 9 s (640 k-points) on 4 vCPUs (AMD EPYC).", "Our DFT code, r²SCAN single point with band energies (6 atoms, 320 k-points, bands at 288 k-points): 5 s on 16 vCPUs (AMD EPYC).", "Our DFT code, r²SCAN single point with band energies (6 atoms, 320 k-points, bands at 4 k-points): 6 s on 4 vCPUs (AMD EPYC).", "Our DFT code, HSE06 single point with band energies, 2 runs (6 atoms, 100 k-points): 16 s (bands at 1 k-point) and 37 s (bands at 4 k-points) on 16 vCPUs (AMD EPYC).", "Our DFT code, r²SCAN single point with band energies (6 atoms, 160 k-points, bands at 4 k-points): 11 s on 4 vCPUs (Intel Xeon Platinum 8124M).", "Our DFT code, r²SCAN DFPT permittivity and Born charges with their ground state (6 atoms, 60 k-points): 2.5 min on 4 vCPUs (Intel Xeon 6975P-C).", "Our DFT code, r²SCAN DFPT Γ-point phonons with their ground state (6 atoms, 60 k-points): 5.3 min on 4 vCPUs (Intel Xeon Platinum 8488C).", "pydefect, finite-size charge corrections, 13 runs: 1 to 4 s each on 4 vCPUs, summing to 34 s.", "Its runs, timed or not, include those on the perfect crystal, and any on an element, but not those behind its hull of competing phases."]}}